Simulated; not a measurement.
{"step": "SiCl2I* → SiClI* + Cl*", "face": "ZrSi₂(021)", "about": "Part of a network of reactions for the thermal atomic layer deposition of ZrSi2 on itself. The slab was cut from the crystal at rev-vdW-DF2's lattice (a = 3.698, b = 14.789, c = 3.674 Å), and is 8.9 Å thick, with its lowest 56% of atoms held and Si outermost. In rev-vdW-DF2 it had the lowest surface energy, by only 2.8%, of 36 endings of 9 low-index faces that aren't polar, each in its smallest cell, at chemical potentials midway between those of the film's equilibria with its two neighbouring solids. In rev-vdW-DF2's tests of this slab with Cl, CO and an adatom, a finer k-mesh than the energies' moved an energy of adsorption by up to 0.02 eV (1.3%), a wider cell (where the site was the same) by 0.03 eV (2.3%), and more held layers by 0.10 eV (7.1%), where the percentages are of those energies' mean size. By rev-vdW-DF2's static energies this ending would take up more Si even at the film's Si-poor limit, so a lone fragment here binds to a face that would probably be partly covered.", "method": "Plane-wave PAW DFT in our DFT code. rev-vdW-DF2 made the structures and vibrations, from starts that learned potentials proposed, and r²SCAN+rVV10, optB88-vdW and RPBE are single points on those structures. optB88-vdW is close kin to rev-vdW-DF2, so their agreement shows little, and RPBE has no dispersion, so it binds large fragments too weakly. A star marks what is adsorbed. Each fragment is alone in its cell on a clean face, where a film that grows is crowded and rough. Energies are electronic, with no zero-point energy unless they say so. The slab is Zr18Si36, with its lowest 30 atoms held, in a cell of 0.92 nm² by 25 Å, with a dipole correction. Its k-mesh is 2×2 shifted for structures and 3×3 for energies, which are extrapolated from a Gaussian smearing of 0.2 eV. Each energy had a search for lower electronic states. rev-vdW-DF2's also tested for a magnet, and the other methods have spin only where it found one. Wavenumbers are with the slab held still, so by the reduced mass the stretch of a bond to one of its atoms is too low, by up to about half where that atom is much the lighter. Reactants and products are each at their lowest found, and apart, from runs that aren't among those timed here. Atoms count as bonded within 1.22 times the sum of their covalent radii plus 0.1 Å, and hollows of different stacking aren't told apart.", "search": "The learned potential PET-MAD began 18 scans and 40 guesses with the bonds half made, and refined the lowest, which it also tried at 24 other places. Another learned potential climbed from 32 copies of the lowest tops. DFT tried 4 of the lowest paths, and a lower one may exist. Moves between sites and conformers are taken to be faster than the step. One calculator jumped between all these structures, which is the likely cause of any warning on its trajectory's energy.", "known_errors": ["Against 15 barriers of small molecules on Ru, Rh, Ir and NiAl, derived from measurements (three are those of functionals that match molecular beams, one of them RPBE), the mean absolute error was 0.41 eV (46% of the mean size) in rev-vdW-DF2, 0.50 (55%) in r²SCAN+rVV10, 0.35 (39%) in optB88-vdW and 0.16 (18%) in RPBE. On average rev-vdW-DF2 put the 7 from the gas 0.56 eV (77%) too low, the 5 splittings on the surface 0.29 eV (31%) too low and the 3 recombinations 0.28 eV (22%) too high. In rev-vdW-DF2, 29 differences between them of over 0.2 eV (0.87 on average) were 58% off, and 86% had the right sign. So rev-vdW-DF2 missed our pass mark (0.2 eV and 25%, with differences under 50% off and 85% right in sign). RPBE met it. Trends between faces are barely tested. No measured case had a halogen, a precursor or a large ligand, or was on Mo or a silicide.", "A random 162 steps were searched again on PET-MAD alone, about three times as hard and from another seed. In rev-vdW-DF2 its top was over 0.1 eV lower (about 14% of a typical barrier) in 24, and that much higher in 11. Only 10 of the lower ones were converged saddles that lead to the products, and those were at most 0.5 eV lower.", "As a test of the program alone, VASP made r²SCAN+rVV10 single points on the same structures for 1099 steps of smaller fragments without spin. Its barriers differed from our DFT code's by a mean 0.004 eV (0.6% of their mean size), and by at most 0.03."], "outcome": "The top is a saddle that was converged on DFT's forces, with a negative curvature along its mode. DFT relaxations from its two sides gave the structures before and after it. Those could stop at 0.05 eV/Å, so either may be a shelf and no true minimum.", "top_above_the_reactants_eV": {"rev-vdW-DF2": 0.25, "r²SCAN+rVV10": 0.43, "optB88-vdW": 0.29, "RPBE": 0.38, "range": "0.18 eV, 53% of their mean size (0.18 eV without RPBE)"}, "reaction_energy_eV": {"rev-vdW-DF2": -0.74, "r²SCAN+rVV10": -0.8, "optB88-vdW": -0.66, "RPBE": -0.74, "range": "0.14 eV, 19% of their mean size (0.14 eV without RPBE)", "signs": "agree"}, "rates": {"about": "By transition-state theory, at kT/h over the highest in free energy of the top and the two sides, with no tunnelling, diffusion or count of equivalent paths. Where two fragments meet, a constant is per site, and is to be multiplied by both coverages. The adsorbate's atoms vibrate harmonically on a rigid slab, with imaginary modes and those under 50 cm⁻¹ raised to that, which understates the entropy of what is loosely bound.", "°C": [200, 300, 400], "forward": {"rev-vdW-DF2_zero_point_change_to_the_top_eV": -0.03, "rev-vdW-DF2_prefactor_over_the_top_at_300_°C_per_s": "1.2e+12", "log10_rate_constant_per_s": {"rev-vdW-DF2": [9.7, 10.1, 10.5], "r²SCAN+rVV10": [7.8, 8.5, 9.1], "optB88-vdW": [9.2, 9.7, 10.1], "RPBE": [8.2, 8.9, 9.4], "range": [1.9, 1.6, 1.4], "range_without_RPBE": [1.9, 1.6, 1.4]}}, "backward": {"rev-vdW-DF2_zero_point_change_to_the_top_eV": -0.02, "rev-vdW-DF2_prefactor_over_the_top_at_300_°C_per_s": "2.0e+12", "log10_rate_constant_per_s": {"rev-vdW-DF2": [1.9, 3.7, 5.0], "r²SCAN+rVV10": [-0.7, 1.6, 3.2], "optB88-vdW": [2.2, 4.0, 5.3], "RPBE": [0.5, 2.6, 4.0], "range": [2.9, 2.4, 2.1], "range_without_RPBE": [2.9, 2.4, 2.1]}}}, "in_rev-vdW-DF2": {"apart": {"SiCl2I*": "Si to 1 Si; I to 1 Zr", "Cl*": "Cl to 1 Si and 1 Zr", "SiClI*": "Si to 2 Si and 1 Zr"}, "along_the_path": {"before": {"eV_against_the_top_on_the_structures_mesh": -0.03, "parting_Cl1–Si2_Å": 2.34, "bonded": "Cl to 1 Zr (×2); Si to 2 Si and 2 Zr"}, "top": {"eV_against_the_top_on_the_structures_mesh": 0.0, "parting_Cl1–Si2_Å": 2.7, "bonded": "Cl to 1 Zr (×2); Si to 2 Si"}, "after": {"eV_against_the_top_on_the_structures_mesh": -0.05, "parting_Cl1–Si2_Å": 3.33, "bonded": "Cl to 1 Zr (×2); Si to 2 Si"}}, "at_the_top": {"bonds_to_the_slab_Å": {"Cl1–Zr(s)": [2.6], "Si2–Si(s)": [2.41, 2.46], "Cl3–Zr(s)": [2.78]}, "own_bonds_Å": {"Cl1–Si2": 2.7, "Si2–Cl3": 2.28, "Si2–I4": 2.49}, "bader_charge_e": -0.78, "bader_charges_e": {"Cl1": -0.64, "Si2": 0.96, "Cl3": -0.69, "I4": -0.41}, "work_function_eV": {"clean": 4.95, "with_it": 5.33}, "d_band_centre_of_the_bonded_atoms_when_clean_eV": 1.3, "largest_move_of_a_slab_atom_Å": 0.25, "wavenumbers_cm-1": "45i 30 34 67 100 124 144 158 191 233 299 354", "structure_Å": "Cl1 0.00 0.00 1.66; Si2 0.34 -2.61 1.08; Cl3 -1.83 -2.81 1.76; I4 1.56 -3.30 3.13; Zr(s) -0.39 0.20 -0.90; Si(s) -0.02 -4.37 -0.53; Si(s) 1.87 -1.49 -0.49; Zr(s) -2.42 -2.83 -0.96"}}, "run_times": ["a search for a fragment's poses with the learned potential PET-MAD (58 atoms): 258 s on 16 vCPUs (AMD EPYC).", "a search for a step's saddles with the learned potential PET-MAD (58 atoms): 636 s on 16 vCPUs (AMD EPYC).", "rev-vdW-DF2 search for a saddle and its ends in our DFT code, with the learned potential PET-MAD choosing the steps, 2 runs (58 atoms): 131 to 312 s each on 16 vCPUs (AMD EPYC).", "rev-vdW-DF2 relaxation of a slab in our DFT code (54 atoms): 18 s on 16 vCPUs (AMD EPYC).", "rev-vdW-DF2 single point on a slab in our DFT code, with a search for lower electronic states, 3 runs (54 to 58 atoms): 11 to 124 s each on 16 vCPUs (AMD EPYC).", "r²SCAN+rVV10 single point on a slab in our DFT code, with a search for lower electronic states, 2 runs (54 to 58 atoms): 97 to 105 s each on 16 vCPUs (Intel Xeon).", "optB88-vdW single point on a slab in our DFT code, with a search for lower electronic states, 2 runs (54 to 58 atoms): 42 to 50 s each on 16 vCPUs (Intel Xeon).", "RPBE single point on a slab in our DFT code, with a search for lower electronic states, 2 runs (54 to 58 atoms): 14 to 16 s each on 16 vCPUs (AMD EPYC).", "searches for saddles and their ends with a learned potential, and not DFT (58 atoms): 52 s on one shared H100.", "rev-vdW-DF2 force constants of an adsorbate by finite differences in our DFT code (58 atoms): 156 s on 16 vCPUs (AMD EPYC)."]}